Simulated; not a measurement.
{"formula": "InP", "crystal": "InP", "space_group": "F-43m", "property": "how much a point defect lowers the lattice thermal conductivity", "of": {"defect": "Bi on In's site", "site": "4a (0, 0, 0)", "charge": 0, "unpaired_electrons": 0, "guest's_distance_from_that_site_in_r²SCAN_Å": 0.0, "masses_amu": {"Bi": 209.0, "In": 114.8}, "1e20_per_cm3_as_percent_of_the_atoms": 0.26}, "series": ["Defects on In's site in InP, at a charge of 0, as scatterers of heat", "Bi on In's site in InP, at each charge, as a scatterer of heat", "Bi on In's site in different crystals, at a charge of 0, as a scatterer of heat"], "method": {"programs": "VASP 6.6.1 for the forces, phono3py 4.13 for three-phonon scattering and the Boltzmann equation, FourPhonon 1.3 for four-phonon scattering, and our own scripts for the sum over the three lowest branches, isotope scattering (by Tamura's formula), relaxations, force constants and T-matrix", "steps": ["The defect's spin and starting structure were taken from a separate search of ours in VASP, among several structures. By that search's energies in r²SCAN+rVV10, set against HSE06's band edges, this is its stable charge for Fermi levels from 0.76 to 1.42 eV above the valence-band top, in a gap of 1.42 eV.", "It was relaxed in r²SCAN in supercells of 64 and 216 sites, and from r²SCAN's structure in HSE06 and in PBEsol in 64, each at that method's own lattice constants. Since one k-point can distort a defect in the small supercell, r²SCAN relaxed it there with 4 symmetric ones, and the force that one alone then leaves was taken out of the other two methods' relaxations. Its distances and stretching constants are given for the large supercell in r²SCAN, and for the small one in the other two.", "In each of those, force constants were calculated for the guest and its first neighbours, and for any far-moved or spin-bearing atoms and their neighbours, by moves of ±0.02 Å, with symmetry used for equivalent atoms. In r²SCAN's small supercell that was done for the nearest 17 atoms, out to about the second neighbours, and every method takes the outer ones' part from there. HSE06 and PBEsol take the change from the small supercell to the large one from r²SCAN. Further out, to about 12 Å, the change in the force constants comes from the defect's strain and the pure crystal's third-order constants.", "Each phonon's rate of scattering is the T-matrix's, which holds to all orders for one defect in an endless crystal (after Mingo and others, 2010). It's averaged over the defect's orientations, multiplied by the concentration, and added to the phonon's other rates. A rate that is given for a frequency is a weighted mean over the phonons within about 12% of it, each scaled to it as the fourth power (or within about 20% and as the square, for the pure crystal's). So near a sharp resonance it can be far from the rate at that very frequency. Mass and bonds interfere, so their separate parts don't add up to the whole. A resonance here is a frequency at which one scattering channel's phase shift rises through an odd multiple of π/2, where that channel scatters as strongly as it can. It may be sharp or very broad, and is counted only if the shift goes on by at least 0.1π before it falls back. The shifts are found with the crystal's spectrum smoothed over about 0.2% of its highest frequency, so a resonance that needs a sharper feature of that spectrum, such as a flat band's edge, isn't counted. In 200 tests on coarser grids of frequencies and wavevectors, 96% gave the same result within 3%. In the others the lowest resonance moved by up to 60%, or was found on only one grid.", "The pure crystal was relaxed in each method, at 0 K and with no thermal expansion. HSE06's was relaxed in r²SCAN with the hybrid's change in the forces and stress added, as found in a supercell of 64 atoms.", "Its harmonic force constants come from moving each atom by ±0.02 Å, in r²SCAN in a supercell of 216 atoms. HSE06's and PBEsol's are those, plus the method's own difference from r²SCAN in 64 atoms. Each supercell has one k-point, away from Γ, and a cutoff of 420 eV. The host's In has its d shell in the PAW core. The dipoles' long-range part has VASP's Born charges in PBEsol, and the electronic permittivity in r²SCAN from our DFT code. It's multiplied by 1.01 in HSE06 and 0.87 in PBEsol, as fitted to their distant force constants.", "Its third- and fourth-order constants were fitted to the forces in small, randomly shaken supercells, in r²SCAN and in PBEsol. HSE06 has no fit of its own. It takes r²SCAN's, with the third order multiplied by 1.04, the ratio of the two methods' cubic forces in one shaken supercell.", "The conductivity is the lattice's alone, with three-phonon, four-phonon and natural isotope scattering, and is a mean over directions unless one is named. Relaxation times were summed over a mesh of 29,791 wavevectors, except in the three lowest branches, which our own script summed over 6,000 distinct ones that crowd towards Γ. There the three- and four-phonon rates are interpolated, with the three-phonon ones near Γ calculated on meshes two and four times as fine. For longer waves than were calculated, both are taken to fall as the square of the frequency. What the full solution of the Boltzmann equation adds to the relaxation times' result was taken from a mesh of 9,261 wavevectors, and the tunnelling between branches was added."], "known_error": "This method missed our pass mark against measurements at 300 K. For 11 impurities that give few free carriers, r²SCAN's added thermal resistivity is typically off by a factor of 1.6, either way, where the mark was 1.5. The worst three are off by 2.5 to 3, and the conductivity itself typically by 22%. Of 21 pairs of their samples that differ clearly, 15 are in the right order. A twelfth impurity gave no result. The change in the force constants is cut off beyond the nearest atoms, in every method alike. Against r²SCAN's own forces for a frozen sound wave, on ten dopants, that put the bonds' part of the scattering off by about 10% in the middle of the acoustic band, and by a typical factor of 1.5 (2.7 at worst) at the lowest frequencies tested, either way. Against published calculations of 12 defects, r²SCAN's added resistivity is within 40% for nine. For three shallow dopants it's about two to four times smaller than theirs, which we haven't explained."}, "results": {"r²SCAN": {"mean_conductivity_at_300_K_W_per_m_K": {"pure": 63.4, "1e17 per cm³": 62.2, "1e18 per cm³": 55.1, "1e19 per cm³": 37.5, "1e20 per cm³": 19.7, "1e21 per cm³": 6.99}, "defects_per_cm3_that_lower_it_by": {"a tenth": 6.8e+17, "half": 2e+19}, "with_1e20_defects_per_cm3": {"fall_at_300_K_percent": 69, "added_thermal_resistivity_at_300_K_m_K_per_kW": 35, "conductivity_at_300_K_with_part_of_the_scattering_W_per_m_K": {"the change of mass alone": 29.2, "the change of the bonds alone": 22.8}, "other_conductivities_W_per_m_K": {"at 200 K": {"pure": 114, "with_defects": 26.7}, "at 400 K": {"pure": 41.8, "with_defects": 15.7}, "at 600 K": {"pure": 23.1, "with_defects": 11.1}, "with boundaries that limit free paths to 20 nm, at 300 K": {"pure": 5.05, "with_defects": 3.58}, "with boundaries that limit free paths to 100 nm, at 300 K": {"pure": 14.2, "with_defects": 7.21}, "with boundaries that limit free paths to 1000 nm, at 300 K": {"pure": 36.9, "with_defects": 12.2}}, "below_which_half_of_the_heat_is_carried_by_relaxation_times_at_300_K": {"frequency_THz": {"pure": 1.5}, "free_path_nm": {"pure": 620}}, "mean_scattering_rates_of_phonons_at_300_K_per_ns": {"0.5 THz": {"by_the_defects": 0.33, "by_their_mass_alone": 0.039, "by_their_bonds_alone": 0.28, "in_the_pure_crystal": 1.2}, "1 THz": {"by_the_defects": 11, "by_their_mass_alone": 1.3, "by_their_bonds_alone": 7.9, "in_the_pure_crystal": 5.0}, "1.5 THz": {"by_the_defects": 160, "by_their_mass_alone": 36, "by_their_bonds_alone": 96, "in_the_pure_crystal": 5.9}, "2 THz": {"by_the_defects": 55, "by_their_mass_alone": 25, "by_their_bonds_alone": 43, "in_the_pure_crystal": 20}}}, "lowest_resonance": {"frequency_THz": 1.5}, "the_guest's_neighbours": [{"to": "4 P", "distance_Å": 2.76, "stretching_constant_eV_per_Å2": 4.5}], "In's_neighbours_in_the_pure_crystal": [{"to": "4 P", "distance_Å": 2.58, "stretching_constant_eV_per_Å2": 5.6}], "principal_stiffnesses_against_moving_that_atom_alone_eV_per_Å2": {"Bi": [8.6, 8.6, 8.6], "In in the pure crystal": [9.1, 9.1, 9.1]}}, "HSE06": {"mean_conductivity_at_300_K_W_per_m_K": {"pure": 70.2, "1e17 per cm³": 68.7, "1e18 per cm³": 60.1, "1e19 per cm³": 40.6, "1e20 per cm³": 21.3, "1e21 per cm³": 7.34}, "defects_per_cm3_that_lower_it_by": {"a tenth": 6e+17, "half": 1.9e+19}, "with_1e20_defects_per_cm3": {"fall_at_300_K_percent": 70, "added_thermal_resistivity_at_300_K_m_K_per_kW": 33, "conductivity_at_300_K_with_part_of_the_scattering_W_per_m_K": {"the change of mass alone": 31.8, "the change of the bonds alone": 24.9}, "other_conductivities_W_per_m_K": {"at 200 K": {"pure": 124, "with_defects": 28.7}, "at 400 K": {"pure": 46.4, "with_defects": 17.0}, "at 600 K": {"pure": 26.5, "with_defects": 12.0}, "with boundaries that limit free paths to 20 nm, at 300 K": {"pure": 5.17, "with_defects": 3.67}, "with boundaries that limit free paths to 100 nm, at 300 K": {"pure": 14.8, "with_defects": 7.53}, "with boundaries that limit free paths to 1000 nm, at 300 K": {"pure": 39.8, "with_defects": 13.1}}, "below_which_half_of_the_heat_is_carried_by_relaxation_times_at_300_K": {"frequency_THz": {"pure": 1.6}, "free_path_nm": {"pure": 690}}, "mean_scattering_rates_of_phonons_at_300_K_per_ns": {"0.5 THz": {"by_the_defects": 0.29, "by_their_mass_alone": 0.034, "by_their_bonds_alone": 0.25, "in_the_pure_crystal": 1.1}, "1 THz": {"by_the_defects": 9.5, "by_their_mass_alone": 1.0, "by_their_bonds_alone": 6.6, "in_the_pure_crystal": 4.9}, "1.5 THz": {"by_the_defects": 170, "by_their_mass_alone": 27, "by_their_bonds_alone": 83, "in_the_pure_crystal": 4.6}, "2 THz": {"by_the_defects": 65, "by_their_mass_alone": 31, "by_their_bonds_alone": 52, "in_the_pure_crystal": 17}}}, "lowest_resonance": {"frequency_THz": 1.5}, "the_guest's_neighbours": [{"to": "4 P", "distance_Å": 2.74, "stretching_constant_eV_per_Å2": 4.8}], "In's_neighbours_in_the_pure_crystal": [{"to": "4 P", "distance_Å": 2.56, "stretching_constant_eV_per_Å2": 5.8}], "principal_stiffnesses_against_moving_that_atom_alone_eV_per_Å2": {"Bi": [9.0, 9.0, 9.0], "In in the pure crystal": [9.4, 9.4, 9.4]}}, "PBEsol": {"mean_conductivity_at_300_K_W_per_m_K": {"pure": 52.4, "1e17 per cm³": 51.7, "1e18 per cm³": 46.7, "1e19 per cm³": 32.8, "1e20 per cm³": 17.6, "1e21 per cm³": 6.91}, "defects_per_cm3_that_lower_it_by": {"a tenth": 8.9e+17, "half": 2.6e+19}, "with_1e20_defects_per_cm3": {"fall_at_300_K_percent": 66, "added_thermal_resistivity_at_300_K_m_K_per_kW": 38, "conductivity_at_300_K_with_part_of_the_scattering_W_per_m_K": {"the change of mass alone": 25.7, "the change of the bonds alone": 20.3}, "other_conductivities_W_per_m_K": {"at 200 K": {"pure": 97.6, "with_defects": 24.5}, "at 400 K": {"pure": 34.2, "with_defects": 13.9}, "at 600 K": {"pure": 18.5, "with_defects": 9.58}, "with boundaries that limit free paths to 20 nm, at 300 K": {"pure": 4.65, "with_defects": 3.34}, "with boundaries that limit free paths to 100 nm, at 300 K": {"pure": 12.4, "with_defects": 6.48}, "with boundaries that limit free paths to 1000 nm, at 300 K": {"pure": 30.6, "with_defects": 10.7}}, "below_which_half_of_the_heat_is_carried_by_relaxation_times_at_300_K": {"frequency_THz": {"pure": 1.4}, "free_path_nm": {"pure": 630}}, "mean_scattering_rates_of_phonons_at_300_K_per_ns": {"0.5 THz": {"by_the_defects": 0.36, "by_their_mass_alone": 0.046, "by_their_bonds_alone": 0.3, "in_the_pure_crystal": 1.5}, "1 THz": {"by_the_defects": 14, "by_their_mass_alone": 1.7, "by_their_bonds_alone": 9.5, "in_the_pure_crystal": 4.5}, "1.5 THz": {"by_the_defects": 130, "by_their_mass_alone": 43, "by_their_bonds_alone": 87, "in_the_pure_crystal": 9.6}, "2 THz": {"by_the_defects": 42, "by_their_mass_alone": 16, "by_their_bonds_alone": 32, "in_the_pure_crystal": 27}}}, "lowest_resonance": {"frequency_THz": 1.4}, "the_guest's_neighbours": [{"to": "4 P", "distance_Å": 2.74, "stretching_constant_eV_per_Å2": 4.7}], "In's_neighbours_in_the_pure_crystal": [{"to": "4 P", "distance_Å": 2.57, "stretching_constant_eV_per_Å2": 5.6}], "principal_stiffnesses_against_moving_that_atom_alone_eV_per_Å2": {"Bi": [8.5, 8.5, 8.5], "In in the pure crystal": [8.9, 8.9, 8.9]}}}, "agreement": "At 300 K, 1e20 of these defects per cm³ lower the mean conductivity by 69% in r²SCAN, 70% in HSE06 and 66% in PBEsol. So the methods agree closely on the added resistivity, whose largest value is 1.15 times the smallest. Beside that of the In that it replaces, the guest's mean stiffness is 6% lower in r²SCAN, 4% lower in HSE06 and 4% lower in PBEsol. In every method the change of the bonds alone scatters more than that of mass. The lowest resonance is at 1.5 THz in r²SCAN, 1.5 THz in HSE06 and 1.4 THz in PBEsol.", "structure": {"host": {"cell_in_Å": {"r²SCAN": {"a": 5.947}, "HSE06": {"a": 5.922}, "PBEsol": {"a": 5.932}}, "sites_in_r²SCAN": [["In", "4a", 0.0, 0.0, 0.0], ["P", "4c", 0.25, 0.25, 0.25]], "starting_structure": "a measured one from the Crystallography Open Database"}, "the_guest's_place_in_r²SCAN_as_fractions_of_the_cell": [0.0, 0.0, 0.0], "nearby_atoms_in_r²SCAN_in_Å_from_the_guest_with_x_along_a_and_y_in_the_plane_of_a_and_b": [["Bi", 0.0, 0.0, 0.0], ["P", 1.59, 1.59, 1.59], ["P", -1.59, -1.59, 1.59], ["P", -1.59, 1.59, -1.59], ["P", 1.59, -1.59, -1.59], ["In", 3.01, 3.01, 0.0], ["In", -3.01, -3.01, 0.0], ["In", -3.01, 0.0, -3.01], ["In", 0.0, 3.01, -3.01], ["In", 3.01, 0.0, 3.01], ["In", 0.0, -3.01, 3.01], ["In", 3.01, -3.01, 0.0], ["In", 0.0, -3.01, -3.01], ["In", 3.01, 0.0, -3.01], ["In", -3.01, 3.01, 0.0], ["In", -3.01, 0.0, 3.01], ["In", 0.0, 3.01, 3.01]]}, "notes": {"on all the methods": ["These values are for this defect alone, spread at random, with no clusters or precipitates. The higher concentrations may be far more than the crystal can dissolve.", "Spin–orbit coupling is left out.", "In r²SCAN, the added resistivity at 1e20 per cm³ changes by 2.3% without the finest mesh of wavevectors, by relaxation times, and by 2.2% if the second neighbours' own force constants come from the strain alone.", "In the small supercell, one k-point leaves a force of up to 0.18 eV/Å in r²SCAN on the structure that was relaxed with several. So the defect feels its periodic images strongly there, and the other methods' differences from r²SCAN are less sure.", "The pure crystal's own force constants and scattering rates were calculated once beforehand, in 161 core-hours, which the runs below leave out."], "on r²SCAN": ["Left free, it lost some of the symmetry of r²SCAN's structure in the small supercell, but gained under 1 meV by that. The single k-point lacks that symmetry too and is the likely cause, so it was relaxed again with the symmetry held, and that is the structure used."]}, "run_times": ["r²SCAN relaxation in VASP, 3 runs (64 to 216 atoms): 572 to 1,068 s each on 32 vCPUs (AMD EPYC, Intel Xeon).", "r²SCAN relaxation in VASP (64 atoms): 82 s on 16 vCPUs (Intel Xeon).", "r²SCAN force constants in VASP (64 atoms): 695 s on 16 vCPUs (AMD EPYC).", "the change in the force constants, and the supercell's stability, 4 runs: 2 s each on 4 vCPUs (AMD EPYC, Intel Xeon).", "r²SCAN force constants in VASP, 2 runs (216 atoms): 1,106 to 1,686 s each on 32 vCPUs (AMD EPYC).", "the T-matrix, and the Boltzmann equation in phono3py, 3 runs: 285 to 393 s each on 16 vCPUs (AMD EPYC, Intel Xeon).", "the scattering's phase shifts, for any resonances, 3 runs: 79 to 93 s each on 16 vCPUs (AMD EPYC).", "HSE06 relaxation in VASP (64 atoms): 646 s on 16 vCPUs (AMD EPYC).", "HSE06 force constants in VASP (64 atoms): 1,521 s on 16 vCPUs (Intel Xeon).", "PBEsol relaxation in VASP (64 atoms): 196 s on 16 vCPUs (Intel Xeon).", "PBEsol force constants in VASP (64 atoms): 241 s on 16 vCPUs (AMD EPYC)."]}